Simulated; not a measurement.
{"formula": "MgScON", "space_group": "P4/mmm", "property": "spin–orbit splittings at the band edges", "method": {"name": "r²SCAN with spin–orbit coupling", "program": "dft", "known_error": "In our tests on 11 semiconductors with no atom heavier than tellurium, r²SCAN's split-off energies were typically 5% under the measured ones (in Carrier and Wei, arXiv:cond-mat/0403409), while its gaps are usually too narrow, and its spin splittings have had only one test against measurement (Sakano et al., arXiv:1205.3005)."}, "notes": ["The bands, and so the gap, were made self-consistent with spin–orbit coupling, with no atom moved.", "The crystal has an inversion, which with time reversal keeps every level twofold, so no band's spins are split.", "The remaining notes are on the crystal's structure and ground state.", "The gap in r²SCAN is typically 20 to 30% too narrow, by our tests."], "values": {"r²SCAN_gap_without_the_coupling_eV": 1.27, "r²SCAN_gap_with_the_coupling_eV": 1.25, "valence_top_at": "Γ", "conduction_bottom_at": "Γ", "valence_spin_splitting_meV": 0, "valence_spin_splitting_coefficient_α_eV_Å": 0, "conduction_spin_splitting_meV": 0, "conduction_spin_splitting_coefficient_α_eV_Å": 0}, "structure": {"cell": {"a": 3.112, "c": 4.366}, "sites": [["Mg", "1a", 0, 0, 0], ["Sc", "1d", 0.5, 0.5, 0.5], ["O", "1c", 0.5, 0.5, 0], ["N", "1b", 0, 0, 0.5]], "relaxed_in": "r²SCAN", "starting_structure": "a calculated one from the Open Quantum Materials Database"}, "ground_state": {"method": "r²SCAN", "program": "dft", "energy_above_hull_meV_per_atom": 77, "magnetic_order": "none"}, "notes_on_the_results": {"notes": ["Without the coupling, neither edge is a threefold level that lies clear of the other bands, so no split-off energy is given."]}, "run_times": {"this_property": ["r²SCAN+SOC single point with band energies (4 atoms, 200 k-points, with a search for the band edges over many further k-points): 13 s on 4 vCPUs (Intel Xeon)."]}}